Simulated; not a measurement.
{"kind": "the pinning of a ferroelectric domain wall by a point defect", "material": "AlN", "phase": "wurtzite (P6₃mc), whose non-polar parent has flat hexagonal layers. That phase is assumed, and needn't be the stable one, nor switch in practice", "condition": "on its own relaxed lattice", "wall": "180° wall on (10-10), the zigzag inversion boundary IDB*", "defect": "Gd in place of Al, neutral", "site": "at (0.333, 0.667, 0) of the non-polar parent's cell", "method": "Plane-wave PAW DFT at 0 K, with no applied field and no zero-point energy, in our DFT code, whose builds are named with the runs below. The main method is r²SCAN+rVV10, on whose forces the structures were relaxed. The periodic cell has 216 sites and two walls, and is 24 Å long. Its vectors are held at the clean cell's, midway through a step. The defect repeats every 9.3 Å along the wall, one to 93 Å², and every energy is for that area. One wall was put at 4 places, 2.7 Å apart. At each, the defect began on its own site, wherever the switching had carried that, and its diffusion wasn't searched. Deep in a domain the defect lies 7.2 Å or more from either wall. Each time DFT relaxed it, the learned potential PET-MAD then relaxed 11 shaken copies, and DFT tried the lowest other forms that it found, and those from the wall's other places, if any. A wall's stated distance leaves out any slide or lean of under a fifth of a step. At its lowest place, the host's moves and any empty site count from a clean cell whose wall lies only about there, which can shift them by 0.1 Å or more. A climbing elastic band joins each place to the next. It began on the clean wall's path, and on another too where PET-MAD found a lower one from other orders of the moving rows. The wall was held flat, so that all the rows of atoms in one plane reverse together, and PET-MAD proposed the band's steps. A wall that moves row by row meets lower barriers. The values in r²SCAN, PBEsol, LDA and HSE06 are single points on the main method's structures, stretched to each one's own lattice, which tend to agree better than separate relaxations would. Our DFT code's energies are on a shifted 2×2×1 k-mesh, at a cutoff of 540 eV (510 in HSE06). Its search for lower electronic states was on for each of those points, which were closed shells, without spin. Gd's 4f shell is held in the core, as in a 3+ ion.", "numerical_checks": "For 55 cases in AlN, GaN and ZnO, a cell of 1.5 or 2 times the area, with longer columns, changed 54 bindings by 0.012 eV on average (7% of their mean size, and 0.15 eV at most, though some under 0.04 eV rose by half or more), and one by 0.22 eV, or 46% (GaN's N vacancy with a charge of +3, which took another form in the wider cell). But the barrier through the defect, less the clean wall's, fell in 46 of the 47 that have one, on average by about 100% of its mean size, and in nine enough to change its sign. For three defects in PbTiO₃, at 2.25 times the area, those two changes were 27% and 87%. For six at HfO₂'s Pbca wall, at twice the area, they were 7% and 104%, and for a charged vacancy the second changed sign. At another of HfO₂'s (010) walls three bindings fell by 8 to 38%, most for a charged vacancy that had held the wall partway through a step. So barriers, and such bindings, hold only for the cell that is named. Other walls of fluorites, and the niobates, hadn't been compared so. In 16 cases VASP's bindings on the same structures differed by 4% on average. Three times as many shaken copies changed none of 15 defects in AlN, HfO₂ and PbTiO₃ by over 1 meV, but shakes can miss a lower form altogether. Only fluorites can have had such starts, and the method says if they did. ", "series": ["The 180° wall on (10-10), the zigzag inversion boundary IDB*, in AlN, on its own relaxed lattice, with a defect at (0.333, 0.667, 0) of the non-polar parent's cell, in a supercell of 216 sites, changing the defect", "The 180° wall on (10-10), the zigzag inversion boundary IDB*, in AlN, with Gd in place of Al, neutral, at (0.333, 0.667, 0) of the non-polar parent's cell, changing the cell's width"], "lab_check": "No measured barrier or binding energy was found, nor any directly measured wall energy, so those are unchecked. The main method met five of six marks on walls' structure and gap, which were set beforehand. At GaN's (10-10) wall one domain's Ga layers lie 7.5 pm along c from the other's N layers, against a measured 8 ± 1 (7% less), and the wall expands by 4.7 pm, against 0 ± 4, which is the miss (1.7% of the planes' spacing; Labat et al., doi:10.1021/acsnano.5b03857). That plane is lower than (11-20), as is seen. The gap there is unchanged within 0.4%, where luminescence suggests a fall of 0.55% (arXiv:1607.04036). That met its mark only barely, so small changes of a gap shouldn't be trusted. In GaN with 31% Sc, the steps between facing columns are 2% larger for the metals, and 15% smaller for N, than those imaged in a film that its authors modelled at that share (arXiv:2312.08645).", "frame": "The wall lies in the xy plane, with the domain A above it and B below, and a step moves it upwards, so that B grows. From the non-polar parent, A's cations are shifted against its anions towards +x, and B's towards −x, and at a 90° wall both towards +z as well. A row is a line of atoms along x.", "meanings": "The binding energy is how far the lowest of the wall's places lies below the defect deep in the domain that it prefers. It's about zero or negative for a defect that repels the wall. The highest climb is the largest rise from any place to a later one as the wall passes, where steps beyond those calculated are taken to have the clean barrier.", "binding_energy_eV": {"r²SCAN+rVV10": 0.036, "r²SCAN": 0.037, "PBEsol": 0.027, "LDA": 0.028, "HSE06": 0.032}, "energy_deep_in_B_less_that_deep_in_A_eV": {"r²SCAN+rVV10": 0.0, "r²SCAN": 0.0, "PBEsol": 0.0, "LDA": 0.0, "HSE06": 0.0}, "clean_wall's_barrier_eV": {"r²SCAN+rVV10": 3.109, "r²SCAN": 3.11, "PBEsol": 2.868, "LDA": 2.976, "HSE06": 3.071}, "barrier_of_the_step_through_the_defect_upwards_and_downwards_eV": {"r²SCAN+rVV10": [3.42, 3.313], "r²SCAN": [3.423, 3.325], "PBEsol": [3.131, 3.025], "LDA": [3.242, 3.131], "HSE06": [3.385, 3.276]}, "highest_climb_to_pass_the_defect_upwards_and_downwards_eV": {"r²SCAN+rVV10": [3.453, 3.417], "r²SCAN": [3.464, 3.427], "PBEsol": [3.132, 3.105], "LDA": [3.245, 3.217], "HSE06": [3.399, 3.367]}, "agreement": "The methods agree on the sign of the defect's binding energy to the wall, and span 27% of the largest value. The methods agree on the sign of the barrier of the step through the defect, as the mean of its two directions, less the clean wall's, and span 20% of the largest value. The methods agree on the sign of the highest climb to pass the defect, in the harder direction, less the clean wall's barrier, and span 25% of the largest value.", "as_the_wall_passes": {"states": ["defect deep in A", "wall 3.6 Å below the defect", "top of band 1", "wall 0.9 Å below the defect", "top of band 2", "wall 1.8 Å above the defect", "top of band 3", "wall 4.5 Å above the defect", "defect deep in B"], "energies_eV": {"r²SCAN+rVV10": [0.0, -0.036, 3.133, -0.003, 3.417, 0.104, 3.134, 0.004, 0.0], "r²SCAN": [0.0, -0.037, 3.133, 0.004, 3.427, 0.102, 3.133, 0.004, 0.0], "PBEsol": [0.0, -0.027, 2.873, -0.026, 3.105, 0.08, 2.895, 0.003, 0.0], "LDA": [0.0, -0.028, 2.98, -0.025, 3.217, 0.086, 3.004, 0.003, 0.0], "HSE06": [0.0, -0.032, 3.077, -0.018, 3.367, 0.091, 3.096, 0.003, 0.0]}}, "in_r²SCAN+rVV10": {"clean_wall_energy_mJ_per_m2": 257, "single_domain": {"lattice_Å": {"a": 3.104, "c": 4.973}, "change_of_polarisation_as_the_wall_passes_by_Berry_phases_µC_per_cm2": 269.7}, "deep_in_A": {"Gd in place of Al": {"distances_to_the_nearest_counter_ions_Å": [2.17, 2.18, 2.19, 2.23, 2.95], "Bader_charge": 1.86}, "furthest_move_of_a_host_atom": "N, by 0.34 Å"}, "deep_in_B": {"Gd in place of Al": {"distances_to_the_nearest_counter_ions_Å": [2.17, 2.18, 2.19, 2.23, 2.95], "Bader_charge": 1.86}, "furthest_move_of_a_host_atom": "N, by 0.33 Å"}, "at_the_lowest_of_the_wall's_places": {"Gd in place of Al": {"distances_to_the_nearest_counter_ions_Å": [2.17, 2.17, 2.2, 2.23, 2.95], "Bader_charge": 1.86}, "furthest_move_of_a_host_atom": "N, by 0.36 Å"}}, "from_the_last_filled_level_to_the_first_empty_one_on_the_k-mesh_deep_in_A_deep_in_B_and_at_the_lowest_place_eV": {"r²SCAN+rVV10": [5.32, 5.32, 5.33], "HSE06": [6.11, 6.11, 6.11], "with_the_walls_and_no_defect": {"r²SCAN+rVV10": 5.5, "HSE06": 6.26}}, "structure_in_r²SCAN+rVV10": {"about": "The atoms within 3.9 Å of the defect at the lowest of the wall's places, in Å from it.", "atoms": ["Gd 0.000 0.000 0.000", "N -0.639 1.773 1.084", "N -0.639 -1.773 1.084", "N -0.665 0.000 -2.097", "N 2.226 0.000 0.031", "N -2.950 0.000 0.026", "Al -2.498 0.000 -1.853", "Al -2.494 -1.605 0.972", "Al -2.494 1.605 0.972", "Al 0.050 3.146 0.063", "Al 0.050 -3.146 0.063", "Al 0.021 1.575 -2.726", "Al 0.021 -1.575 -2.726", "Al 2.616 0.000 -1.803", "Al 2.618 -1.571 0.948", "Al 2.618 1.571 0.948", "Al 0.045 -1.600 2.791", "Al 0.045 1.600 2.791", "N -0.540 3.090 -1.753", "N -0.540 -3.091 -1.753", "N 1.955 1.544 -2.644", "N 1.955 -1.544 -2.644", "N 1.952 -3.094 0.040", "N 1.952 3.094 0.040", "N -0.530 0.000 3.633", "N 1.952 -1.556 2.725", "N 1.952 1.556 2.725"]}, "run_times": ["r²SCAN+rVV10 relaxation of the unit cell in our DFT code, with starts or steps proposed by the learned potential PET-MAD, and its Berry phases (4 atoms): 26 s on 8 vCPUs (AMD EPYC).", "r²SCAN+rVV10 relaxations and elastic bands of a clean wall in our DFT code, with starts or steps proposed by the learned potential PET-MAD (36 atoms): 259 s on 8 vCPUs (AMD EPYC).", "r²SCAN+rVV10 single points in our DFT code, with a search for lower electronic states, 2 runs (36 to 216 atoms): 39 to 346 s each on 8 vCPUs (AMD EPYC).", "r²SCAN+rVV10 relaxations and elastic bands of the clean wall in the defect's cell, in our DFT code, with starts or steps proposed by the learned potential PET-MAD (216 atoms): 1,138 s on 16 vCPUs (AMD EPYC).", "r²SCAN+rVV10 relaxations of the defect with the wall at one place, in our DFT code, with starts or steps proposed by the learned potential PET-MAD, 6 runs (216 atoms): 105 to 156 s each on 16 vCPUs (AMD EPYC, Intel Xeon).", "r²SCAN+rVV10 relaxations in our DFT code, where the defect's forms at the wall's places differed, from each other's: 5 s on 16 vCPUs (AMD EPYC).", "r²SCAN+rVV10 elastic bands of one step of the wall, in our DFT code, with starts or steps proposed by the learned potential PET-MAD, 3 runs (216 atoms): 707 to 876 s each on 16 vCPUs (AMD EPYC).", "r²SCAN relaxation of the unit cell in our DFT code, with starts or steps proposed by the learned potential PET-MAD, and its Berry phases (4 atoms): 22 s on 8 vCPUs (AMD EPYC).", "r²SCAN single points in our DFT code, with a search for lower electronic states (216 atoms): 166 s on 8 vCPUs (AMD EPYC).", "PBEsol relaxation of the unit cell in our DFT code, with starts or steps proposed by the learned potential PET-MAD, and its Berry phases (4 atoms): 20 s on 8 vCPUs (AMD EPYC).", "PBEsol single points in our DFT code, with a search for lower electronic states (216 atoms): 149 s on 8 vCPUs (AMD EPYC).", "LDA relaxation of the unit cell in our DFT code, with starts or steps proposed by the learned potential PET-MAD, and its Berry phases (4 atoms): 17 s on 8 vCPUs (AMD EPYC).", "LDA single points in our DFT code, with a search for lower electronic states (216 atoms): 111 s on 8 vCPUs (AMD EPYC).", "HSE06 relaxation of the unit cell in our DFT code, with starts or steps proposed by the learned potential PET-MAD (4 atoms): 19 s on 8 vCPUs (AMD EPYC).", "HSE06 single points in our DFT code, with a search for lower electronic states, 2 runs (216 atoms): 57 to 98 s each on one H200.", "r²SCAN+rVV10 single points in our DFT code, with a search for lower electronic states (216 atoms): 654 s on 16 vCPUs (AMD EPYC).", "r²SCAN single points in our DFT code, with a search for lower electronic states (216 atoms): 596 s on 16 vCPUs (AMD EPYC).", "PBEsol single points in our DFT code, with a search for lower electronic states (216 atoms): 434 s on 16 vCPUs (AMD EPYC).", "LDA single points in our DFT code, with a search for lower electronic states (216 atoms): 842 s on 16 vCPUs (Intel Xeon)."]}